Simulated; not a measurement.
{"property": "capture of carriers at a defect's level", "host": "wurtzite GaN", "formula": "GaN", "space_group": "P6_3mc", "defect": "Mn on a site of Ga next to an interstitial F", "symbol": "Mn_Ga–F_i", "level": "(+1/0)", "series": ["Capture at the levels of Mn_Ga–F_i in wurtzite GaN", "Capture at the (+1/0) level of Mn_Ga in wurtzite GaN, alone and with a neighbouring defect", "Capture at the (+1/0) level of F_i in wurtzite GaN, alone and with a neighbouring defect"], "method": "Every value is calculated by DFT, and not measured, in our plane-wave PAW DFT code. Each is under its method's name: the screened hybrid HSE06; DD-r²SCAN, which is r²SCAN with a share of 1/ε∞ = 0.184 of unscreened exact exchange; the middle-range hybrid HISS; or plain r²SCAN, whose gap is too narrow. The cell has 156 sites, on r²SCAN's lattice, with one mean-value k-point and smooth cutoffs centred on 510 eV (HSE06 and HISS) and 570 eV (DD-r²SCAN and r²SCAN). Each charge's start came from a search of many sites, shapes and spins in r²SCAN and HSE06, on an earlier build. HSE06 relaxed those starts. To find two states that a downhill path joins, one charge's structure is then given the other charge and relaxed. Each method relaxed both states at those spins, and followed each along the line through the minima, with closed shells kept unpolarised. Lower electronic states were searched for at both minima's structures, and not at the other points. The points take a looser SCF tolerance than the default, which moved a test's energy by under 0.2 meV. Where the carrier leaves its orbital on the defect, the difference of the two curves is extended as a straight line. Levels have Kumagai and Oba's correction (Phys. Rev. B 89, 195205), and count from that method's own band edges. The ions beyond the cell are added, as a second vibration that a point charge displaces, to the relaxation energies, Huang–Rhys factors, light, barriers and cross-sections. Cross-sections follow Alkauskas, Yan and Van de Walle (Phys. Rev. B 90, 075202), on each method's anharmonic curves. All take HSE06's electron–phonon coupling with the bands within 26 meV of the edge, uncorrected for the cell's charge, and a point charge's Sommerfeld factor at HSE06's harmonic mean mass. That analysis is by our own code. There is no spin–orbit coupling, dispersion term, vibrational entropy or narrowing of the gap by vibrations.", "lab_check": {"result": "This kind missed most of the marks that were set before it was compared with measurements. Only its levels passed. The figures are HSE06's, mostly for Si, Ge and GaN, and no gate oxide or silicon nitride was checked.", "levels": "Passed in HSE06 and DD-r²SCAN, and missed in the other two. 55 of 57 were found, and missed by 0.13 eV on average (10% of the gap), and by up to 0.67. DD-r²SCAN's missed by 0.13, HISS's by 0.18 and r²SCAN's by 0.28. Differences within a host missed by 0.14 eV, which is 90% of their mean size, though those over 0.2 eV had the right sign in 93% of pairs. The only three in oxides (Ga₂O₃ and ZnO) were all about 0.4 eV too shallow (34 to 71% of their depth). HSE06's gaps of GaN and AlN are 8% too narrow, and the other hybrids' 5 to 16% too wide. Oxides' gaps may be further off.", "relaxation_energies": "Missed. 20 were too large by 0.17 eV on average (53% of the measured mean), as an offset and not a factor, and the other hybrids' were larger still. In GaN about 0.07 eV of that comes from how the measured ones are defined. Changes within a host were good to 28%, and those over 0.1 eV had the right sign in 96% of pairs. Ten phonon energies were 37% too low, largely as they leave out the ions beyond the cell.", "light": "Missed. All 16 energies were too low, by 0.45 eV on average (17%; DD-r²SCAN's missed by 12% and HISS's by 11%) and by up to 1.3 in ZnO, though changes over 0.2 eV within a host all had the right sign. Ten widths in GaN were within 11% on average, but their order was unreliable.", "cross_sections": "Missed badly. 30 of 44 got a value. The 16 that release under three times their relaxation energy were off by a median factor of 10, and by up to 10⁵. The other 14 were off by a median factor of about 6,000, and by up to 10¹⁰ or more, nearly all too low, as were all 7 at attractive centres.", "barriers": "Missed. The cross-sections' own had a value for only 11, which missed by 0.02 eV on average, or as much as their size. Of the 16 classical barriers on the curves, 8 were under 0.1 eV, and the rest were 0.12 to 2.3 eV. So a high barrier or a small cross-section here doesn't show that the real capture is slow."}, "known_error": "A random sample, of 69 levels of 25 defects, was repeated in HSE06 in a cell about twice as large, at one k-point. In gaps over 2 eV the levels moved by 0.3% of the gap on average, the relaxation energies by 1.5% of their mean and the barriers by 5% of theirs. In narrower gaps those were 1.3%, 7% and 27%, the last mostly in a few cases. Cross-sections typically moved under twofold, but at worst by over 10⁵ (in Ge). By the later, fuller set of those repeats, about one in nine distances between the minima, and one in seven Huang–Rhys factors, moved by 10% or more. Searching 26 crossings in all coordinates changed their barriers by about 20% of their mean, and lowered 5 by over 0.1 eV. In a small cell, VASP's HSE06 repeated 172 sums of the two relaxation energies to 0.3% of their mean in the wider gaps, and to 0.5% in the narrower. In one more it ended in another electronic state, and was 55% higher. A barrier that rests on an extended curve is rough. Searching 61 defects again, with three times the random moves, found a lower state at 7 of their 183 stable charges (4%).", "definitions": "Q is the mass-weighted distance along the straight line from the higher charge's minimum (x = 0) to the lower's (x = 1). A charge's relaxation energy is its energy at the other's structure above its own minimum. Its phonon energy is from the cell's curvature along Q about that minimum, and its Huang–Rhys factor counts the phonons in its relaxation. A barrier on the curves is the least classical energy at which the two states meet, with the carrier at its band's edge. Tunnelling or a crossing off the line can make a real activation energy far lower, and a repulsive centre's field adds to it. Marcus's is (released − λ)²/4λ, for the mean relaxation energy λ, where the two are within twofold. A capture is inverted if it releases more than the final charge's relaxation energy. Light's energies are vertical ones, between the level and that band's edge. They're given where they lie in the gap and both charges keep the carrier on the defect, and don't show that it glows. A width is at half height, for a Gaussian. It takes one vibration along the line for all those in the cell, and so is narrower than they would give wherever soft and stiff ones both take part. A cross-section is for direct capture by many phonons alone, into one final structure, and is the coefficient over √(3kT/m), with the density-of-states mass. It leaves out capture through excited or hydrogen-like states, other vibrations, Auger capture and light, so a real one can be far larger. The carrier is taken to be in its band, though many oxides trap holes by themselves. A host's atom between the sites, with an empty site beside it, has sometimes just swung aside by about 1 Å, with its bonds whole. A small v is a vacancy.", "notes_with_values_in_HSE06_unless_they_name_another_method": ["Some of these results are doubtful; see the notes after them."], "band_gap_eV": {"HSE06": 3.21, "DD-r²SCAN": 3.69, "HISS": 4.06, "r²SCAN": 2.36}, "level_above_valence_band_eV": {"HSE06": 0.49, "DD-r²SCAN": 0.65, "HISS": 0.6, "r²SCAN": 0.43}, "distance_between_the_minima_u½Å": {"HSE06": 1.34, "DD-r²SCAN": 1.27, "HISS": 2.52, "r²SCAN": 1.31}, "longest_move_of_an_atom_Å": {"HSE06": 0.12, "DD-r²SCAN": 0.1, "HISS": 0.21, "r²SCAN": 0.13}, "part_of_each_relaxation_energy_from_ions_beyond_the_cell_eV": 0.14, "states": [{"charge": 1, "net_spin_μB": 2, "structure_in_HSE06": "One F lies between the sites, with 1 Mn at 1.84 Å, 4 Ga at 2.03 to 2.60 Å and 6 N at 2.23 to 2.45 Å. Those two atoms are 1.84 Å apart.", "relaxation_energy_eV": {"HSE06": 0.43, "DD-r²SCAN": 0.4, "HISS": 0.5, "r²SCAN": 0.43}, "phonon_energy_meV": {"HSE06": 38, "DD-r²SCAN": 37, "HISS": 25, "r²SCAN": 40}, "Huang_Rhys_factor": {"HSE06": 9.1, "DD-r²SCAN": 8.5, "HISS": 16.0, "r²SCAN": 8.6}}, {"charge": 0, "net_spin_μB": 3, "structure_in_HSE06": "One Mn lies on a 4-fold site of Ga, with 1 F at 1.81 Å and 4 N at 1.92 to 2.01 Å. One F lies between the sites, with 1 Mn at 1.81 Å, 4 Ga at 2.04 to 2.57 Å and 6 N at 2.27 to 2.47 Å. Those two atoms are 1.81 Å apart.", "relaxation_energy_eV": {"HSE06": 0.56, "DD-r²SCAN": 0.48, "HISS": 0.48, "r²SCAN": 0.56}, "phonon_energy_meV": {"HSE06": 43, "DD-r²SCAN": 42, "HISS": 35, "r²SCAN": 44}, "Huang_Rhys_factor": {"HSE06": 11.0, "DD-r²SCAN": 9.7, "HISS": 11.0, "r²SCAN": 11.0}}], "electron_capture": {"reaction": "Mn_Ga–F_i(+1) + e⁻ → Mn_Ga–F_i(0)", "centre": "attractive", "energy_released_eV": {"HSE06": 2.72, "DD-r²SCAN": 3.04, "HISS": 3.46, "r²SCAN": 1.94}, "barrier_rests_on_an_extended_curve_in": "HSE06, DD-r²SCAN, HISS and r²SCAN", "barrier_on_the_curves_eV": {"DD-r²SCAN": "over 2.5", "HISS": "over 2.5"}, "Marcus's_barrier_eV": {"HSE06": "over 2.5", "DD-r²SCAN": "over 2.5", "HISS": "over 2.5", "r²SCAN": 1.06}, "emitted_light_eV": {"HSE06": 2.17, "DD-r²SCAN": 2.55, "HISS": 2.98, "r²SCAN": 1.38}, "its_width_at_0_K_eV": {"HSE06": 0.44, "DD-r²SCAN": 0.4, "r²SCAN": 0.44}, "absorbed_light_that_frees_the_carrier_eV": {"HSE06": 3.15, "DD-r²SCAN": 3.43, "HISS": 3.95}, "doubts_on_the_cross_section": "In HSE06 the capture releases over three times its relaxation energy, where one vibration gives far too little, and other routes usually take over. An attractive centre often captures much faster through its hydrogen-like states.", "direct_multiphonon_cross_section_at_300_K_cm²": {"HSE06": "under 1e-24", "DD-r²SCAN": "under 1e-24", "r²SCAN": 1.6e-23}, "in_HSE06": {"coupling_eV_per_u½Å": 0.001, "coupling_taken_at": "Mn_Ga–F_i(0)", "Sommerfeld_factor_at_300_K": 7.4}}, "hole_capture": {"reaction": "Mn_Ga–F_i(0) + h⁺ → Mn_Ga–F_i(+1)", "centre": "neutral", "energy_released_eV": {"HSE06": 0.49, "DD-r²SCAN": 0.65, "HISS": 0.6, "r²SCAN": 0.43}, "barrier_rests_on_an_extended_curve_in": "HSE06 and DD-r²SCAN", "barrier_on_the_curves_eV": {"HSE06": 0.0, "DD-r²SCAN": 0.05, "HISS": 0.01, "r²SCAN": 0.0}, "Marcus's_barrier_eV": {"HSE06": 0.0, "DD-r²SCAN": 0.03, "HISS": 0.01, "r²SCAN": 0.0}, "emitted_light_eV": {"HSE06": 0.06, "DD-r²SCAN": 0.26, "HISS": 0.1}, "absorbed_light_that_frees_the_carrier_eV": {"HSE06": 1.04, "DD-r²SCAN": 1.14, "HISS": 1.08, "r²SCAN": 0.98}, "direct_multiphonon_cross_section_at_300_K_cm²": {"HSE06": 2.2e-16, "DD-r²SCAN": 8e-17, "r²SCAN": 2.2e-16}, "its_range_among_the_hybrids_in_decades": 0.4, "in_HSE06": {"coupling_eV_per_u½Å": 0.0054, "coupling_taken_at": "Mn_Ga–F_i(+1)", "Sommerfeld_factor_at_300_K": 1.0, "coefficient_at_300_K_cm³_per_s": 2.2e-09, "cross_section_cm²": {"150 K": 3.2e-16, "450 K": 1.7e-16}, "its_activation_energy_near_300_K_eV": -0.02}}, "agreement_between_methods": {"the_level_lies": {"in the gap's lower half": "HSE06, DD-r²SCAN, HISS and r²SCAN"}, "the_lower_barrier_on_the_curves_is": {"the hole's": "HSE06, DD-r²SCAN, HISS and r²SCAN"}, "the_electron's_capture_is": {"inverted": "HSE06, DD-r²SCAN, HISS and r²SCAN"}, "the_hole's_capture_is": {"inverted": "HSE06, DD-r²SCAN and HISS", "not inverted": "r²SCAN"}, "range_of_λ_among_the_hybrids_as_percent_of_its_mean": 11}, "atoms_in_HSE06": {"orbital_that_takes_the_carrier": "By Löwdin's projections at x = 0.5 and one k-point, which can make like atoms differ, it has 31% on N4 (mostly p), 25% on Mn1 (mostly d), 11% on N2 (mostly p) and 9% on N3 (mostly p), and 4% on the half of the atoms that is furthest from the defect.", "bonds_and_near_distances_that_change_most_Å_from_+1_to_0": ["N4–Mn1 1.906 → 2.014", "N4–Ga4 2.065 → 1.988", "Ga3–N4 2.063 → 1.993", "N2–Mn1 1.897 → 1.963", "N3–Mn1 1.898 → 1.962", "Ga5–N2 1.986 → 1.929"], "columns": "atom | place at x = 0, in Å from the defect's middle | move to x = 1, in Å | moments at x = 0 and 1, in μB | Bader charges likewise", "nearest_atoms": ["Mn1 | 0.00 0.85 -0.35 | 0.00 0.00 0.01 | 2.57 3.10 | 1.75 1.73", "F1 | 0.00 -0.85 0.35 | 0.00 0.02 0.02 | 0.00 0.01 | -0.78 -0.79", "N1 | 0.00 2.61 -0.97 | 0.00 0.04 -0.02 | -0.02 0.00 | -1.56 -1.61", "N2 | 1.59 0.08 -1.06 | 0.02 -0.05 -0.06 | -0.16 -0.10 | -1.44 -1.53", "N3 | -1.59 0.08 -1.06 | -0.02 -0.05 -0.05 | -0.16 -0.12 | -1.44 -1.52", "N4 | 0.00 1.04 1.54 | -0.01 0.01 0.12 | -0.16 0.05 | -1.41 -1.61", "Ga1 | -1.58 -1.90 -0.36 | 0.00 0.03 -0.01 | 0.01 0.01 | 1.75 1.75", "Ga2 | 1.58 -1.90 -0.36 | 0.00 0.03 -0.01 | 0.01 0.01 | 1.75 1.75", "N5 | 1.66 -1.90 1.63 | 0.00 0.01 0.00 | 0.00 0.00 | -1.65 -1.65", "N6 | -1.67 -1.90 1.63 | 0.00 0.01 0.00 | 0.00 0.00 | -1.65 -1.65", "N7 | 0.00 -2.84 -1.06 | 0.00 0.01 0.00 | 0.00 0.00 | -1.68 -1.68", "Ga3 | 1.62 -0.05 2.21 | -0.04 0.03 0.01 | 0.00 0.01 | 1.69 1.68", "Ga4 | -1.63 -0.04 2.21 | 0.04 0.03 0.01 | 0.00 0.01 | 1.69 1.69", "Ga5 | 1.59 0.01 -3.04 | 0.01 -0.01 0.00 | 0.00 0.01 | 1.69 1.70"]}, "curves_in_HSE06": {"columns": "x | Q in u½Å | the cell's energy in eV above its own minimum, of Mn_Ga–F_i(+1) | of Mn_Ga–F_i(0). Brackets mark a point that the curve leaves out, as one charge's electrons are changing their state there or before it, and a dash one that wasn't obtained.", "points": ["-2.58 | -3.46 | 2.623 | –", "-1.95 | -2.62 | 1.422 | –", "-1.33 | -1.79 | 0.624 | –", "-0.69 | -0.92 | 0.155 | (1.105)", "0.00 | 0.00 | 0.000 | 0.412", "0.25 | 0.34 | 0.019 | 0.230", "0.50 | 0.67 | 0.074 | 0.101", "0.75 | 1.01 | 0.163 | 0.025", "1.00 | 1.34 | 0.283 | 0.000", "1.59 | 2.13 | (0.674) | 0.136", "2.24 | 3.01 | (1.229) | 0.595", "2.91 | 3.91 | – | 1.395", "3.62 | 4.86 | – | 2.591"]}, "host_crystal": {"primitive_cell_Å": ["3.1839 0.0000 0.0000", "-1.5920 2.7574 0.0000", "0.0000 0.0000 5.1846"], "supercell_matrix": [[3, -1, 1], [-2, -3, 2], [1, -2, -2]], "nearest_image_Å": 12.6, "means_over_directions_in_r²SCAN": {"optical_permittivity": 5.43, "static_permittivity": 9.95, "mean_longitudinal_optical_phonon_meV": 91}, "masses_of_one_band_and_valley_in_HSE06": {"electron": {"density_of_states": 0.2, "harmonic_mean": 0.2}, "hole": {"density_of_states": 1.4, "harmonic_mean": 0.51}}}, "notes_on_the_results": {"notes_with_values_in_HSE06_unless_they_name_another_method": ["In HISS an atom ended over 0.25 Å from its start, so the values are for another structure than HSE06's.", "In HISS the carrier changes its orbital on the defect between the minima. The curves keep to one orbital, so barriers beyond that change are less sure."]}, "run_times": ["HSE06 relaxation and search for lower electronic states in our DFT code, 3 runs (157 atoms): 30 to 38 s each on one H100.", "HSE06 in our DFT code: both charges' relaxations, the points of both curves, and the searches for lower electronic states (157 atoms): 238 s on one H100.", "HSE06 relaxation of the perfect supercell, and band edges in the primitive cell, in our DFT code (156 atoms): 16 s on one H200.", "HSE06 electron–phonon couplings with the band edges in our DFT code (157 atoms): 175 s on one H100.", "DD-r²SCAN in our DFT code: both charges' relaxations, the points of both curves, and the searches for lower electronic states (157 atoms): 320 s on one H100.", "DD-r²SCAN relaxation of the perfect supercell, and band edges in the primitive cell, in our DFT code (156 atoms): 23 s on one H200.", "HISS in our DFT code: both charges' relaxations, the points of both curves, and the searches for lower electronic states (157 atoms): 376 s on one H100.", "HISS relaxation of the perfect supercell, and band edges in the primitive cell, in our DFT code (156 atoms): 27 s on one H200.", "r²SCAN in our DFT code: both charges' relaxations, the points of both curves, and the searches for lower electronic states (157 atoms): 1,472 s on 32 vCPUs (AMD EPYC 9755).", "r²SCAN relaxation of the perfect supercell, and band edges in the primitive cell, in our DFT code (156 atoms): 24 s on 32 vCPUs (AMD EPYC)."]}